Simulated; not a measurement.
{"formula": "Zr2Si", "space_group": "I4/mcm", "property": "electron–phonon coupling and superconductivity", "method": {"name": "Harmonic phonons and their coupling to the electrons by linear response in r²SCAN, without spin–orbit coupling, and then the isotropic Eliashberg equations, with an assumed μ* of 0.13, the conventional value (arXiv:cond-mat/9604124), which we take at the phonons' root mean square energy", "program": "dft", "known_error": "In our tests on 39 superconductors it gave 0.3 to 5.5 times the measured transition temperature, and typically 1.3 times, on 20 its λ was typically 1.5 times the value inferred from experiment, and a few metals that hardly superconduct, or don't, got transitions of up to 12 K."}, "notes": ["The mesh of phonons stands for a supercell 16 Å wide. The electrons' smearing of 0.4 eV, with which the phonons were calculated, can hide a weak charge-density wave.", "A transition temperature of zero means that none was found down to 0.1 K."], "structure": {"cell": {"a": 6.628, "c": 5.298}, "sites": [["Zr", "8h", 0.1575, 0.6575, 0], ["Si", "4a", 0, 0, 0.25]], "relaxed_in": "r²SCAN", "starting_structure": "a measured one from the Crystallography Open Database"}, "values": {"electron_phonon_coupling_lambda": 0.23, "lambda_by_the_element_that_moves": {"Zr": 0.18, "Si": 0.04}, "three_lowest_branches_share_of_lambda_percent": 18, "most_strongly_coupled_share_of_the_zone_that_gives_half_of_lambda_percent": 27, "superconducting_temperature_K": 0.0, "superconducting_temperature_at_other_mu_star_K": {"0.10": 0, "0.16": 0}, "superconducting_temperature_anisotropic_K": 0.0, "sommerfeld_coefficient_with_phonon_enhancement_mJ_per_K2_per_mol_of_formula_units": 3.8, "states_of_both_spins_at_fermi_level_per_eV_per_atom": 0.43, "plasma_energy_eV": 3.5, "root_mean_square_fermi_speed_1e6_m_per_s": 0.46, "coupling_weighted_logarithmic_mean_phonon_energy_meV": 22, "coupling_weighted_root_mean_square_phonon_energy_meV": 24, "lambda_times_mean_square_phonon_energy_meV2": 130, "phonon_energy_below_which_half_of_lambda_lies_meV": 21, "highest_phonon_energy_meV": 42}, "ground_state": {"method": "r²SCAN", "program": "dft", "energy_above_hull_meV_per_atom": 0, "magnetic_order": "none"}, "notes_on_the_results": {"notes": ["With an eighth of the points on the mesh for the Fermi surface, λ comes out 12% higher. That is usually mostly the coarser mesh's own error, and no error bar. The density of states on the mesh for the Fermi surface is 5% above the converged one, so λ is probably about as much too high. The phonons' own mesh wasn't refined. The phonons were calculated directly at none of the wavevectors that would double the primitive cell, so an instability there could be missed."]}, "run_times": {"this_property": ["r²SCAN single point, 2 runs (6 atoms): 4 s (96 k-points) and 8 s (768 k-points) on 4 vCPUs (AMD EPYC).", "r²SCAN relaxation (6 atoms, 7×7×7 k-mesh, 3 steps): 8 s on 4 vCPUs (AMD EPYC).", "r²SCAN relaxation (6 atoms, 768 k-points, 4 steps): 6 s on 16 vCPUs (AMD EPYC).", "r²SCAN DFPT electron–phonon coupling with its ground state, Boltzmann resistivity and Eliashberg equations (6 atoms, 6×6×6 k-mesh, 3×3×3 q-mesh, 16×16×16 fine k- and q-mesh): 44 min on 16 vCPUs (AMD EPYC).", "Together these used 12 vCPU-hours."]}}